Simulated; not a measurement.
{"formula": "Ca2MnWN4", "space_group": "Pmn2_1", "property": "magnetic ordering temperature, exchange couplings and magnons", "method": {"name": "r²SCAN linear response, with a classical Monte Carlo", "program": "The DFT code and UppASD 6.0.2", "known_error": "On insulators it came within a fifth of the measured ordering temperature for 10 of 16 in our first test, but within a quarter for only 3 of 11 in a second, where it gave 0.5 to 5 times the measured one."}, "notes": ["The spins are turned slightly, with all the electrons free to relax, and the energy is mapped on E = −Σ J e·e over pairs of unit vectors, so a positive J favours parallel spins.", "The magnons are from linear spin-wave theory without anisotropy.", "The response is on a k-mesh of 45 points, with 332 empty bands and a smearing of 0.05 eV.", "The Curie–Weiss temperature is much rougher than an ordering temperature, and can have the wrong sign where couplings compete.", "A coupling's neighbours are the number of such pairs that an atom of its first site has, on average.", "With the same couplings, quantum spins S would have mean-field and Curie–Weiss temperatures (S + 1)/S times as large as these classical ones.", "For Cr, Mn, Fe and Ni, r²SCAN's couplings are about 1.1 to 1.7 times too strong (judging by Alaei et al., arXiv:2504.15764). Classical spins order too low, which partly hides that in the temperature.", "The values leave out spin–orbit coupling.", "The remaining notes are on the crystal's structure and ground state.", "r²SCAN can choose the wrong magnetic order, or give one to a crystal that really has none."], "caution": "The crystal's structure or ground state is in some doubt; see the notes after the results.", "values": {"neel_temperature_K": 87, "mean_field_temperature_K": 176, "curie_weiss_temperature_K": -272, "model_keeps_the_order": true, "magnon_bandwidth_meV": 23, "mean_spins_with_what_they_induce_μB": {"Mn": 4.9}, "chief_couplings": [{"pair": "Mn–Mn", "distance_Å": 4.95, "neighbours": 4, "spins": "half opposed", "J_meV": -5.4}, {"pair": "Mn–Mn", "distance_Å": 5.43, "neighbours": 2, "spins": "opposed", "J_meV": -18.1}, {"pair": "Mn–Mn", "distance_Å": 6.14, "neighbours": 4, "spins": "half opposed", "J_meV": -0.9}, {"pair": "Mn–Mn", "distance_Å": 6.34, "neighbours": 2, "spins": "opposed", "J_meV": -1.2}, {"pair": "Mn–Mn", "distance_Å": 7.1, "neighbours": 2, "spins": "opposed", "J_meV": -3.4}]}, "structure": {"cell": {"a": 7.095, "b": 6.337, "c": 5.435}, "sites": [["Ca", "4b", 0.2475, 0.1811, 0], ["Mn", "2a", 0, 0.3327, 0.4887], ["W", "2a", 0, 0.6608, 0.9772], ["N", "2a", 0, 0.3939, 0.119], ["N", "2a", 0, 0.628, 0.6397], ["N", "4b", 0.2266, 0.8079, 0.0504]], "relaxed_in": "r²SCAN", "starting_structure": "a calculated one from the Alexandria database"}, "ground_state": {"method": "r²SCAN", "program": "dft", "energy_above_hull_meV_per_atom": 21, "magnetic_order": "antiferromagnetic"}, "notes_on_the_results": {"notes": ["In this calculation it is an insulator.", "All of one atom's couplings add up to: Mn +46.2 meV. In such a sum each counts as positive where it favours this order. The model fades them out between 7 and 14 Å, and each sum is of the faded ones, though the chief couplings are given whole. In the model, parallel spins lie 58 meV per spin above this order, with the structure held.", "In the model this order is stable against every small turn, so no spiral, canting or other order lies lower.", "The remaining notes are on the crystal's structure and ground state.", "Without a U, the gap in r²SCAN of a compound with moments on an open d shell can be several times too narrow."]}, "run_times": {"this_property": ["r²SCAN single point (32 atoms, 36 k-points, spin-polarised, light settings): 14 s on 16 vCPUs (AMD EPYC).", "r²SCAN single point with exchange couplings (32 atoms, 45 k-points, spin-polarised): 8.0 min on 32 vCPUs (AMD EPYC).", "UppASD, classical Heisenberg Monte Carlo temperature scan with the model's ground state and spin waves (4 spins and 180 couplings per cell, supercells of some thousands of spins): 33 s on 16 vCPUs (Intel Xeon).", "Together these used 4.5 vCPU-hours."]}}